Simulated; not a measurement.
{"formula": "Ag2S", "space_group": "Cmcm", "property": "electronic permittivity and Born charges", "method": {"name": "HSE06 perturbation theory, with the ions held, on the structure from r²SCAN", "program": "dft", "known_error": "In our tests of HSE06 on 19 crystals without moments, the electronic permittivity was typically 2% from the measured one, and at worst 35% too low."}, "notes": ["Those differ slightly, which adds to the error of any difference between the runs, and can by itself fail a check.", "The indices and the reflectance, at normal incidence, hold well below the gap and above the vibrations, and the polarisability is by Clausius and Mossotti's relation. A single permittivity is a mean over directions, and the single index and the reflectance follow from the mean electronic permittivity. The principal indices are listed lowest first, and the birefringence is their spread.", "Tensors have x along a and y in the plane of a and b, and a Born tensor is that of the atom at its site's listed position, with a row for each direction of the field. An element's sites are numbered in the structure's order.", "The structure's stability wasn't tested in HSE06.", "The remaining notes are on the crystal's structure and ground state.", "r²SCAN puts Cu's and Ag's filled d levels too high, so such a compound's gap is typically 0.6 to 1.1 eV too narrow, and can close."], "caution": "Some of these results are doubtful; see the notes after them.", "structure": {"cell": {"a": 4.759, "b": 6.964, "c": 7.379}, "sites": [["Ag", "4a", 0, 0, 0], ["Ag", "4c", 0, 0.3872, 0.25], ["S", "4c", 0, 0.7751, 0.25]], "relaxed_in": "r²SCAN", "starting_structure": "a measured one from the Crystallography Open Database"}, "values": {"electronic_permittivity": 7.37, "refractive_index": 2.72, "principal_refractive_indices": [2.585, 2.734, 2.821], "birefringence": 0.236, "reflectance_below_the_gap": 0.213, "electronic_polarisability_Å3_per_formula_unit": 9.92, "electronic_permittivity_tensor": [[7.96, 0, 0], [0, 7.47, 0], [0, 0, 6.68]], "born_charges_e": [{"site": "Ag1", "mean": 0.82, "tensor": [[0.53, 0, 0], [0, 0.84, -0.13], [0, -0.25, 1.08]]}, {"site": "Ag2", "mean": 1.04, "tensor": [[1.44, 0, 0], [0, 1.16, 0], [0, 0, 0.5]]}, {"site": "S", "mean": -1.85, "tensor": [[-1.97, 0, 0], [0, -2.0, 0], [0, 0, -1.59]]}]}, "measured": ["Measured on Ag2S (P21/c): refractive index 3.55 (at 589 nm, only one index listed).", "Measured on Ag2S (P21/c): refractive index 3.55 (at 589 nm)."], "ground_state": {"method": "r²SCAN", "program": "dft", "energy_above_hull_meV_per_atom": 0, "magnetic_order": "none"}, "notes_on_the_results": {"notes": ["Where the gap without exact exchange is narrow or closed, as it is here, HSE06's electronic permittivity can be far off.", "The remaining notes are on the crystal's structure and ground state.", "Its volume ends 8% larger than in the measured structure from which it began, which is beyond the usual error.", "The crystal's relaxation began in space group P2_1/c with 12 atoms in the primitive cell, and ended within 0.03 Å of the higher symmetry of space group Cmcm.", "Only estimates put some other structures of this formula higher, so one may still be lower. They rest partly on a stored DFT result in the DFT code's r²SCAN+rVV10, shifted by a fit to the scale of the DFT code's r²SCAN, and partly on a structure that a learned potential relaxed, and DFT didn't."]}, "run_times": {"this_property": ["HSE06 single point (6 atoms, 48 k-points): 11 s on 16 vCPUs (AMD EPYC).", "HSE06 DFPT permittivity and Born charges with their ground state (6 atoms, 48 k-points): 78 min on 16 vCPUs (AMD EPYC).", "HSE06 DFPT permittivity and Born charges with their ground state (6 atoms, 144 k-points, 896-point k-mesh for the field's response in a reduced basis, 3×3×3 k-mesh for the exact exchange in that response): 20 min on 32 vCPUs (Intel Xeon).", "r²SCAN DFPT permittivity and Born charges with their ground state (6 atoms, 48 k-points): 67 s on 4 vCPUs (AMD EPYC).", "r²SCAN DFPT permittivity and Born charges with their ground state (6 atoms, 144 k-points, 600-point k-mesh for the density and further k-points of its own for the field's response): 32 s on 16 vCPUs (AMD EPYC).", "Together these used 32 vCPU-hours."]}}